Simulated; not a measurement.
{"material": "amorphous Ge₃₀S₄₉Te₂₁", "nominal_atomic_percent": {"Ge": 30.0, "S": 49.0, "Te": 21.0}, "how_its_cells_were_made": "A learned potential (a NEP) cooled 6 melts of about 100 atoms (starting temperature 1200 K) at 0.7 K/ps, under 0.3 GPa, and another, PET-MAD, annealed them. VASP, in r²SCAN+rVV10 without spin, then relaxed each glass's atoms and volume at 0 K. The melts were cooled under a load, which was chosen to bring six trial glasses near their measured densities. So fast a quench leaves more disorder than a real glass has, and the composition may really crystallise or unmix.", "cell": "Number 5 of 6. One cell's values scatter about the glass's.", "atoms_in_the_cell": {"Ge": 30, "S": 49, "Te": 21}, "structure": {"method": "A learned potential's quench, last relaxed in r²SCAN+rVV10 by our DFT code.", "cubic_cell_side_angstrom": 14.245, "positions_angstrom": {"Ge": [[7.17, 6.7, 1.08], [7.93, 0.36, 13.25], [10.68, 9.37, 6.85], [9.67, 6.93, 1.68], [10.4, 1.07, 11.07], [12.35, 4.14, 5.46], [2.85, 9.24, 2.38], [12.63, 12.38, 4.56], [8.75, 8.54, 9.4], [1.8, 12.08, 9.09], [10.52, 6.14, 7.54], [1.75, 7.66, 9.96], [0.77, 4.14, 3.32], [12.88, 5.21, 0.9], [10.33, 13.62, 8.17], [7.86, 6.58, 12.03], [14.15, 1.27, 5.1], [6.26, 9.42, 3.28], [0.39, 5.53, 12.23], [0.74, 12.45, 12.36], [7.22, 1.13, 2.24], [5.27, 7.73, 9.99], [1.88, 6.28, 0.93], [8.68, 9.99, 2.95], [5.63, 2.0, 4.53], [7.44, 3.63, 14.11], [5.37, 2.21, 7.93], [11.47, 2.95, 8.62], [4.25, 9.72, 7.22], [7.45, 0.08, 9.84]], "S": [[1.69, 2.44, 4.39], [1.38, 13.68, 10.6], [6.4, 5.83, 10.52], [7.69, 1.09, 4.41], [10.06, 1.04, 13.26], [4.64, 10.65, 2.39], [12.18, 7.55, 7.6], [10.51, 1.43, 7.28], [5.01, 1.45, 2.43], [2.07, 4.84, 13.52], [5.68, 4.18, 4.22], [12.24, 2.2, 4.4], [7.41, 13.06, 11.72], [12.56, 4.96, 12.99], [13.84, 5.55, 4.6], [5.96, 7.24, 2.89], [4.43, 7.54, 7.91], [0.3, 7.68, 11.85], [4.46, 1.12, 6.18], [4.18, 3.93, 8.69], [7.01, 8.05, 13.53], [5.85, 4.95, 0.58], [9.66, 8.08, 3.63], [10.3, 4.97, 5.61], [10.25, 4.71, 9.23], [6.39, 1.98, 13.05], [8.55, 1.97, 10.21], [0.05, 14.14, 13.75], [8.56, 2.8, 1.6], [10.94, 5.11, 2.04], [7.65, 13.55, 0.98], [7.35, 3.05, 7.31], [12.21, 2.27, 10.61], [13.24, 3.77, 7.5], [6.78, 9.41, 10.01], [2.66, 5.16, 2.71], [13.91, 3.36, 1.56], [10.85, 13.28, 10.31], [14.06, 7.06, 1.33], [8.09, 13.21, 8.02], [3.27, 7.95, 0.58], [8.92, 4.81, 12.93], [1.64, 13.18, 7.14], [8.61, 7.34, 7.49], [0.15, 13.63, 3.94], [3.62, 8.07, 11.37], [9.67, 7.47, 11.1], [10.09, 10.2, 8.97], [5.33, 0.7, 9.61]], "Te": [[0.75, 10.71, 1.76], [0.84, 4.16, 10.09], [3.93, 13.69, 13.53], [12.94, 10.96, 12.09], [3.14, 2.83, 10.65], [2.0, 0.35, 0.95], [12.22, 12.0, 7.15], [8.71, 11.93, 4.69], [2.06, 10.09, 5.92], [6.25, 5.0, 6.43], [9.73, 10.72, 0.49], [11.08, 8.37, 0.04], [2.81, 11.2, 13.3], [0.22, 10.08, 9.52], [2.55, 7.78, 4.51], [12.14, 12.34, 0.41], [0.31, 0.95, 7.65], [4.32, 11.42, 9.18], [10.6, 13.45, 3.39], [6.55, 9.7, 5.87], [13.27, 9.96, 3.85]]}}, "density": {"method": "The volume that VASP's r²SCAN+rVV10 gave after the learned potential's quench.", "known_error": "It was about 4% under the measured density in 32 chalcogenide glasses and films.", "g_per_cm3": 3.69}, "thermal_conductivity": {"method": "Calculated by the harmonic theory of Allen and Feldman, in r²SCAN+rVV10 without spin, by our plane-wave PAW DFT code. That relaxed the cell's atoms again at its volume, to 0.003 eV/Å, and found its force constants by perturbation theory, at 300 eV and Γ. They were interpolated to 4×4×4 wavevectors, with the long-ranged forces of the Born charges. A mode's diffusivity sums its couplings to the others by the heat flux, and we gave that sum's delta function a Gaussian's standard deviation of 0.51 meV, which is four spacings of the lower half of the modes. The modes have Bose–Einstein statistics, and the structure is frozen at every temperature. Anharmonicity, the long free paths of sound waves, any electrons' heat and a film's interfaces are left out.", "known_error": "It usually reads low, and it failed its check on changes. For about 35 chalcogenide glasses and films at room temperature, it gave a median of about 0.75 of the measured value, and 0.6 to 1.15 for eight in ten. Most bulk selenides read about 0.7, as did Ge₂Sb₂Te₅, the best-measured film, while one laboratory's films and two Te-rich glasses mostly read high. It followed the changes among bulk Ge–Ga–Se glasses, but among like tellurides it did worse than assuming none. Other temperatures are unchecked, and many such glasses soften or crystallise below 600 K.", "at_300_k_w_per_m_k": 0.177, "along_x_y_and_z_at_300_k_w_per_m_k": [0.157, 0.149, 0.226], "by_temperature_w_per_m_k": {"100 K": 0.148, "150 K": 0.163, "200 K": 0.17, "250 K": 0.175, "300 K": 0.177, "400 K": 0.18, "500 K": 0.182, "600 K": 0.182}}, "dielectric_response": {"method": "Perturbation theory in r²SCAN+rVV10 by our DFT code, on one shifted k-point, with the ions' part from the harmonic modes at Γ. One soft mode can dominate that part in a cell.", "known_error": "These weren't checked against measurements, and defect levels in a quenched cell's gap can inflate them. In 99 chalcogenide cells the electronic constant was a median 6% above that of a method in VASP, and the static one 9%. In this cell, the program warned that the k-points may be too few for this response.", "electronic_dielectric_constant": 6.99, "static_dielectric_constant": 11.1, "mean_born_charges_e": {"Ge": 2.56, "S": -1.49, "Te": -0.19}}, "run_times": ["r²SCAN+rVV10 relaxation, perturbation theory with a field and Allen–Feldman sums in our DFT code (100 atoms): 794 s on 16 vCPUs (Intel Xeon)."]}